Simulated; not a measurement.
{"formula": "LuFe2O4", "space_group": "C2/m", "property": "plasma frequency and Fermi velocity", "method": {"name": "r²SCAN+U (U = 2.5 eV on Fe)", "program": "The DFT code and BoltzTraP2 26.3.1", "known_error": "In our tests on 28 metals, its plasma frequencies missed the measured ones by 13% in the median and were mostly too high, most of all in the magnets Fe and FeSn, at 1.7 and 2.6 times the measured."}, "notes": ["BoltzTraP2 interpolated the bands from 1702 irreducible k-points. The sums over the Fermi surface are at 300 K, without spin–orbit coupling. The plasma frequency is Drude's, unscreened. All electrons are taken to have one mean free path λ, which isn't calculated. Correlations that make electrons heavier are left out.", "These figures depend on the U, and this method can leave a real Mott insulator metallic.", "These are the figures of the magnetic order that is given, and can change much with that order.", "The remaining notes are on the crystal's structure and ground state.", "r²SCAN+U can choose the wrong magnetic order, or give one to a crystal that really has none.", "With a U, an order of the d orbitals can distort a crystal far more than it really does."], "caution": "Some of these results are doubtful; see the notes after them.", "values": {"plasma_frequency_eV": 1.85, "rms_fermi_velocity_1e5_m_per_s": 3.34, "resistivity_times_mean_free_path_1e-16_ohm_m2": 47.8, "lowest_plasma_frequency_eV": 0.03, "highest_plasma_frequency_eV": 3.18, "resistivity_times_mean_free_path_along_best_axis_1e-16_ohm_m2": 16.3, "resistivity_times_mean_free_path_along_worst_axis_1e-16_ohm_m2": null}, "structure": {"cell": {"a": 5.972, "b": 3.451, "c": 8.577, "beta": 103}, "sites": [["Lu", "2a", 0, 0, 0], ["Fe", "4i", 0.2152, 0, 0.6418], ["O", "4i", 0.1294, 0, 0.3851], ["O", "4i", 0.2938, 0, 0.877]], "relaxed_in": "r²SCAN+U (U = 2.5 eV on Fe)", "starting_structure": "a calculated one from the Materials Project"}, "measured": ["The measured optical gap is about 0.5 eV, the onset of charge transfer from Fe²⁺ to Fe³⁺, at an unstated temperature, from optical transmittance, on a single crystal, taken here to be of the form with space group R-3m (Xu et al., arXiv:0809.4483, 2008).", "A measured optical gap includes the effect of vibrations, which usually narrow it, by as much as 1 eV in the widest gaps. The exciton's binding lowers it too, and only some calculations include that. It can lie above a calculated one where the gap is indirect or forbidden, or where it is read from a Tauc plot, which depends on the kind of transition that is assumed."], "ground_state": {"method": "r²SCAN+U", "program": "dft", "energy_above_hull_meV_per_atom": 52, "magnetic_order": "antiferromagnetic"}, "notes_on_the_results": {"notes": ["A gap has been measured in this crystal, though the bands that are used here have none. So it may really be no metal, and the results hold only for the calculated state.", "The plasma frequency is 3.18 eV along b, 0.44 along a and 0.03 normal to the ab plane, with a root mean square of 1.85. On their own k-mesh, these sums have 0.14 states per eV and atom at the Fermi level.", "The resistivity times λ is 16.3 × 10⁻¹⁶ Ω m² along b, 835 along a and over 100000 normal to the ab plane, with a harmonic mean of 47.8. A product of over 999 isn't given as a value, since it is only rough, and the k-mesh's noise can make it far too low.", "A plasma frequency under 0.2 eV may be mostly the k-mesh's noise.", "Its free electrons move almost only along one direction. Such a metal often opens a gap by a Peierls distortion, which needs a larger cell or less symmetry than the relaxation allows.", "The remaining notes are on the crystal's structure and ground state.", "The crystal's structure is within 0.1 Å of space group R-3m.", "The crystal's relaxation began in space group R-3m with 7 atoms in the primitive cell, and didn't keep that symmetry.", "Another structure of this formula, one from the Materials Project in space group P-1, lies 31 meV per atom below the crystal.", "The lowest calculated mixture of competing phases rests on the fitted energy of Fe, with which that metal's compounds are usually off by 0.1 eV for each of its atoms, and seldom by over 0.3. Alloys and other metal-rich compounds of Fe are left out in r²SCAN+U, and one of them might lower the mixture.", "The crystal comes out as a metal with its U, which suits insulators: a U favours moments, and an order of charges or orbitals that would open a gap can be missed."]}, "run_times": {"this_property": ["r²SCAN+U single point with band energies, 7 runs (14 atoms, 576 k-points, spin-polarised): from 43 s (bands at 242 k-points) to 71 s (bands at 644 k-points) on 16 vCPUs, summing to 6.7 min.", "BoltzTraP2, band interpolation and Boltzmann transport, 3 runs (14 atoms, 4 bands): from 3 s (242 irreducible k-points) to 12 s (1,702 irreducible k-points) on 4 vCPUs (AMD EPYC), summing to 20 s.", "Together these used 1.8 vCPU-hours."]}}